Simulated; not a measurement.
{"formula": "Sc4CSe2S", "space_group": "P2/m", "property": "electric field gradients and quadrupole couplings", "method": {"name": "r²SCAN", "program": "dft", "known_error": "In our tests on 74 crystals, 83 quadrupole couplings of various elements lay typically 10% from the measured ones, and within 25% four times in five, though small ones can be far off."}, "notes": ["The gradients are for atoms at rest. Vzz is the tensor's principal value of largest size. A coupling is the size of eQVzz/h, for the isotope's tabulated quadrupole moment Q (Stone, IAEA, INDC(NDS)-0833, 2021). A site's number counts its element's sites in the structure's order."], "caution": "Some of these results are doubtful; see the notes after them.", "structure": {"cell": {"a": 6.362, "b": 3.62, "c": 6.499, "beta": 108.69}, "sites": [["Sc", "2m", 0.2316, 0, 0.7888], ["Sc", "2n", 0.2109, 0.5, 0.2045], ["C", "1a", 0, 0, 0], ["Se", "1f", 0, 0.5, 0.5], ["Se", "1g", 0.5, 0, 0.5], ["S", "1e", 0.5, 0.5, 0]], "relaxed_in": "r²SCAN", "starting_structure": "a calculated one from the Alexandria database"}, "values": {"sites": {"Sc1": {"Vzz_1e21_V_per_m2": -2.07, "asymmetry": 0.45, "Vzz_axis": "towards a neighbouring C", "isotope": "45Sc", "quadrupole_coupling_size_MHz": 11.0, "highest_NQR_line_MHz": 2.31}, "Sc2": {"Vzz_1e21_V_per_m2": 1.61, "asymmetry": 0.26, "Vzz_axis": "along its bonds to S and Se", "isotope": "45Sc", "quadrupole_coupling_size_MHz": 8.57, "highest_NQR_line_MHz": 1.82}, "C": {"Vzz_1e21_V_per_m2": -0.29, "asymmetry": 0.05}, "Se1": {"Vzz_1e21_V_per_m2": 4.66, "asymmetry": 0.69}, "Se2": {"Vzz_1e21_V_per_m2": -4.54, "asymmetry": 0.8}, "S": {"Vzz_1e21_V_per_m2": -1.29, "asymmetry": 0.91, "isotope": "33S", "quadrupole_coupling_size_MHz": 2.16, "highest_NQR_line_MHz": 1.22}}}, "ground_state": {"method": "r²SCAN", "program": "dft", "energy_above_hull_meV_per_atom": 8, "magnetic_order": "none"}, "notes_on_the_results": {"notes": ["At C, Se1, Se2 and S, a coarser mesh of k-points may change the gradient by up to a quarter, or by 0.04 × 10²¹ V/m² where it is small.", "Where the asymmetry is near 1, Vzz's sign and axis say little."]}, "run_times": {"this_property": ["r²SCAN single point with electric field gradients, 2 runs (8 atoms): 21 s (1,296 k-points) and 29 s (2,808 k-points) on 16 vCPUs (AMD EPYC)."]}}